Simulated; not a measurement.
{"formula": "Y4Mg3Zn", "space_group": "P4/mmm", "property": "magnetic moments under pressure", "method": {"name": "r²SCAN, from cells of slightly less and more volume with the shape and atoms relaxed, at 0 K", "program": "dft", "known_error": "In our tests of r²SCAN on three strongly magnetic metals, the net moment's fall with pressure was within 12% of the measured one in two of them, but three times too small in YFe₂, and in 29 crystals whose d ln m/d ln V was 1 or more, another meta-GGA found no magnetic order in half, and typically differed by a factor of two in the rest."}, "caution": "The crystal's structure or ground state is in some doubt; see the notes after the results.", "values": {"log_moment_slope_with_log_volume": 0.83, "hydrostatic_bulk_modulus_GPa": 47.5}, "structure": {"cell": {"a": 3.707, "c": 15.368}, "sites": [["Y", "2g", 0, 0, 0.1304], ["Y", "2g", 0, 0, 0.3901], ["Mg", "1c", 0.5, 0.5, 0], ["Mg", "2h", 0.5, 0.5, 0.2577], ["Zn", "1d", 0.5, 0.5, 0.5]], "relaxed_in": "r²SCAN", "starting_structure": "a calculated one from the Alexandria database"}, "ground_state": {"method": "r²SCAN", "program": "dft", "energy_above_hull_meV_per_atom": 5, "magnetic_order": "ferromagnetic", "kind_of_order_is_decided_in_this_method": false}, "notes_on_the_results": {"notes": ["With 2% less and more volume (steps of 0.02 in ln V), and the shape and atoms relaxed, in the same magnetic order, the pressure changes by +0.98 and −0.92 GPa, which is a bulk modulus of 47.5 GPa. Each 1% of volume changes a by 0.31% and c by 0.38%.", "The integral of the spin density's size, which is 0.13 μB per atom, changes by −1.92% when squeezed and by +1.38% when stretched, so d ln m/d ln V is 0.83. The net moment changes by −0.019 and +0.009 μB per formula unit.", "The remaining notes are on the crystal's structure and ground state.", "The magnetic order is undecided, since a rougher run with opposed spins, which are slight within the atomic spheres, ended near or below parallel spins and wasn't followed up. DFT often gives a metal weak moments that the real one lacks, so this one's may not be real."]}, "run_times": {"this_property": ["r²SCAN relaxation in a fixed cell, 5 runs (8 atoms, 400 k-points, spin-polarised): from 31 s to 50 s (both of those: 2 steps) on 16 vCPUs (Intel Xeon), summing to 3.4 min."]}}